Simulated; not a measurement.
{"formula": "ReHCl6", "space_group": "P-1", "property": "band gap", "method": {"name": "HSE06, without phonons or spin–orbit coupling", "program": "dft", "known_error": "In our one test on a magnet of a 4d or 5d metal HSE06's gap was about 2 eV wider than the measured one, and in 44 magnetic insulators of 3d metals it missed by 0.7 eV on average."}, "notes": ["Whether the gap is direct is judged in the zone of the magnetic cell, which is twice as large as the crystal's primitive cell and folds its bands.", "Spin–orbit coupling, which is left out, may change this gap.", "The remaining notes are on the crystal's structure and ground state.", "The magnetic orders were compared without spin–orbit coupling, which is strong on Re, and can change which is lowest.", "r²SCAN+rVV10 can choose the wrong magnetic order, or give one to a crystal that really has none."], "structure": {"cell": {"a": 6.106, "b": 6.087, "c": 6.422, "alpha": 64.27, "beta": 65.58, "gamma": 59.19}, "sites": [["Re", "1a", 0, 0, 0], ["H", "1d", 0.5, 0, 0], ["Cl", "2i", 0.0923, 0.7722, 0.7501], ["Cl", "2i", 0.2275, 0.6124, 0.2448], ["Cl", "2i", 0.396, 0.0727, 0.7842]], "relaxed_in": "r²SCAN+rVV10", "starting_structure": "a calculated one from the Alexandria database"}, "values": {"band_gap_eV": 1.27, "gap_type": "indirect", "least_direct_gap_eV": 1.36, "band_gap_with_spin_orbit_eV": null}, "ground_state": {"method": "r²SCAN+rVV10", "program": "dft", "energy_above_hull_meV_per_atom": 15, "band_gap_eV": 0.35, "band_gap_with_spin_orbit_eV": 0.37, "magnetic_order": "antiferromagnetic"}, "notes_on_the_results": {"notes": ["HSE06 with spin–orbit coupling isn't set up here for magnets. The change that the coupling makes in r²SCAN+rVV10 would leave a gap of 1.29 eV, but what it does to this partly filled shell there needn't hold in HSE06."]}, "run_times": {"this_property": ["HSE06 single point with band energies (16 atoms, 24 k-points, bands at 8 k-points, spin-polarised): 57 s on 16 vCPUs (Intel Xeon)."]}}